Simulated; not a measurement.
{"formula": "Rb3KAu6S5", "space_group": "P31m", "property": "relaxed structure and formation energy", "method": {"name": "r²SCAN+rVV10", "program": "our DFT code"}, "notes": ["A learned potential took the relaxation's first steps, and DFT finished it. No distortion of lower symmetry was looked for, except any that an order of spins or orbitals brings, so the crystal may be unstable against one.", "The values with spin–orbit coupling rest on a further run, with no atom moved. All the others leave it out. In our tests on six compounds, our DFT code and VASP differed by 0.01 eV per atom on average in the coupling's effect on the formation energy.", "The hull is built from a list of measured and predicted phases of these elements, in the same method. Most of those were relaxed by a learned potential and then loosely by DFT, which in a few left the potential's cell as it was.", "In our tests the cohesive energies of 22 transition metals missed by 0.4 eV per atom on average, and a compound carries its elements' errors in proportion.", "A label such as S1 counts that element's sites, in the structure's order.", "The formation energy is relative to bcc Rb, bcc K, fcc Au and orthorhombic S₈.", "Our list of phases has no other structure of this formula, so none was compared.", "The gap in r²SCAN+rVV10 is typically 20 to 30% too narrow, by our tests."], "structure": {"cell": {"a": 10, "c": 4.896}, "sites": [["Rb", "3c", 0.406, 0, 0], ["K", "1a", 0, 0, 0.3145], ["Au", "6d", 0.1722, 0.725, 0.524], ["S", "2b", "1/3", "2/3", 0.274], ["S", "3c", 0.7646, 0, 0.7773]], "relaxed_in": "r²SCAN+rVV10", "before_relaxation": {"source": "a calculated one, made by putting other elements into a structure from the Materials Project or the Crystallography Open Database and relaxing it with the learned potential PET-OMat", "space_group": "P31m", "cell": {"a": 10.286, "c": 5.285}, "sites": [["Rb", "3c", 0.415, 0, 0], ["K", "1a", 0, 0, 0.3618], ["Au", "6d", 0.1722, 0.7212, 0.5281], ["S", "2b", "1/3", "2/3", 0.3007], ["S", "3c", 0.7583, 0, 0.7528]]}}, "values": {"formation_energy_eV_per_atom": -0.688, "energy_above_hull_meV_per_atom": 24, "cohesive_energy_eV_per_atom": 3.47, "band_gap_eV": 2.3, "gap_is_direct": false, "least_direct_gap_eV": 2.34, "density_g_per_cm3": 6.41, "volume_Å3_per_atom": 28.27, "magnetic_order": "none", "formation_energy_with_spin_orbit_eV_per_atom": -0.675, "band_gap_with_spin_orbit_eV": 2.21, "least_direct_gap_with_spin_orbit_eV": 2.24, "dimensions_of_bonding": 3, "is_polar": true, "nearest_neighbours_Å": {"Au–S": 2.31, "K–S": 3.27, "Rb–S": 3.32}, "neighbours": {"Rb": "5 S (2 at 3.32, 2 at 3.70 and 1 at 3.75 Å) and 6 Au (2 at 3.47, 2 at 3.62 and 2 at 3.63 Å)", "K": "6 S (3 at 3.27 and 3 at 3.53 Å) [KS₆ trigonal prism]", "Au": "2 S at 2.31 and 2.32 Å (176° apart) and 1 Au at 2.98 Å", "S1": "3 Au at 2.32 Å and 3 Rb at 3.32 Å [SAu₃Rb₃ octahedron, angles 78 to 105°]", "S2": "2 Au at 2.31 Å (80° apart), 2 K at 3.27 and 3.53 Å and 3 Rb (2 at 3.70 and 1 at 3.75 Å)"}, "lowest_mixture_of_other_formulas": [{"formula": "Rb4Au6S5", "space_group": "P-62c", "share_of_atoms": 0.75, "formation_energy_eV_per_atom": -0.715, "structure_is_from": "the Materials Project"}, {"formula": "K4Au6S5", "space_group": "P-62c", "share_of_atoms": 0.25, "formation_energy_eV_per_atom": -0.705, "structure_is_from": "the Materials Project"}], "energy_above_that_mixture_meV_per_atom": 24}, "notes_on_the_results": {"notes": ["No moments survive from a start with parallel spins.", "The band gap is indirect, from M to a point near k = (0.64, −0.32, 0.02). At their nearest, the two edges' k-points lie 0.20 Å⁻¹ apart. The least direct gap lies at a point near k = (0.63, −0.32, 0.01). Here k is in the reciprocal axes of the conventional cell."], "on_the_method": {"known_error": "On compounds with a large volume per atom in our tests, it missed measured formation enthalpies by 0.06 eV per atom and volumes by 1.7% on average. Its competing phases and elements may have used any of our builds. Put on one zero, their energies agreed within 0.13 meV per atom in nine of ten, but about one magnetic run in fifty ended in another state."}}, "run_times": {"relaxation_and_ground_state": ["The learned potential PET-MAD, first guess at the structure, which DFT may not use (15 atoms): 13 s on 4 vCPUs (AMD EPYC).", "Our DFT code, r²SCAN+rVV10 single point, 3 runs (15 atoms): from 11 s (16 k-points) to 67 s (128 k-points) on 4 vCPUs (Intel Xeon), summing to 1.8 min.", "Our DFT code, r²SCAN+rVV10 relaxation (15 atoms, 24 k-points, 7 steps): 8 s on 16 vCPUs (AMD EPYC).", "Our DFT code, r²SCAN+rVV10 single point with band energies, 2 runs (15 atoms, 24 k-points): 8 s (bands at 33 k-points) and 11 s (bands at 24 k-points) on 16 vCPUs (AMD EPYC).", "Our DFT code, r²SCAN+rVV10 single point with band energies (15 atoms, 24 k-points, bands at 19 k-points): 45 s on 4 vCPUs (Intel Xeon).", "Our DFT code, r²SCAN+rVV10+SOC single point with band energies (15 atoms, 16 k-points, bands at 10 k-points): 18 s on 16 vCPUs (Intel Xeon).", "Together these used 23 vCPU-minutes."]}}